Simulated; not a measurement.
{"film": "TiSi2", "face": "C54-TiSi₂(111)", "precursor": "TiCl4", "co_reactants": ["SiH2I2"], "about": "A calculated cycle of thermal atomic layer deposition (ALD), in growth on one face of the film itself, so it says nothing of nucleation on another material. Its values are calculated, and use a measurement only where they say so. The precursor and the process may never have been tried, and volatility wasn't calculated. * marks an adsorbed species, (g) a gas and (s) a solid. Formulas show which atoms are joined, and no multiple bonds.", "caveat": "In rev-vdW-DF2's tests of this slab with Cl, CO and an adatom, a finer k-mesh than the energies' moved an energy of adsorption by up to 0.01 eV (1.1%), a wider cell (where the site was the same) by 0.006 eV (0.5%), and more held layers by 0.04 eV (3.5%), where the percentages are of those energies' mean size. The film is taken to be this form of the crystal, though it may grow in another, or be amorphous.", "series": ["Thermal ALD on C54-TiSi₂(111) with SiH2I2, in which the metal's precursor changes", "Thermal ALD on C54-TiSi₂(111) from TiCl4, in which the co-reactant changes", "Thermal ALD from TiCl4 and SiH2I2, in which the film or its face changes"], "conditions": "TiCl4 at 10 Pa for 2 s, then SiH2I2 at 100 Pa for 10 s, each followed by 5 s in vacuum.", "method": {"slab": "The slab was cut from the crystal at rev-vdW-DF2's lattice (a = 4.805, b = 8.267, c = 8.541 Å), and is 6.9 Å thick, with its lowest 42% of atoms held and Si outermost. In rev-vdW-DF2 it had the lowest surface energy of 26 endings of 9 low-index faces that aren't polar, each in its smallest cell, at chemical potentials midway between those of the film's equilibria with its two neighbouring solids.", "dft": "Plane-wave PAW DFT in our DFT code. Each adsorbed fragment and each step was calculated alone on a slab about 11 to 14 Å wide. Learned potentials proposed poses and paths, and rev-vdW-DF2 gave the structures and the adsorbates' harmonic vibrations. r²SCAN+rVV10, optB88-vdW and RPBE are single points on those. optB88-vdW is close kin to rev-vdW-DF2, so their agreement shows little. RPBE has no dispersion, and can leave a molecule unbound on those structures, which acts as a false barrier to its landing, so its kinetics means little for bulky precursors.", "network": "The steps were listed by rule: the loss of each ligand, the scissions of small fragments, chosen transfers of H and of ligands, and the ways to volatile products. A step outside that list may be faster. A metal complex or silane that any of our cycles doses is taken only in the pose in which it lands, even where a step makes it on the face. Some have a form that is lower by 0.2 to about 2 eV, so such a step can be far too slow.", "rates": "Harmonic transition-state theory, on the adsorbates' own modes less a saddle's lowest, with those under 50 cm⁻¹ raised to that, and ideal gases with their full entropy. There's no tunnelling, and equivalent paths count once. Diffusion and a molecule's landing in its adsorbed state are assumed to have no barrier. An atom joins or leaves a solid, with no barrier, as a bare adatom. On a flat face a lone one usually lies well above the solid, so the last ligand may leave more easily at a real step or island. A metal atom can also do so with one of the face's O, as at a kink, and in a further run with one halogen. Either can give etching, which may or may not be real. Where DFT's layers of a compound film's own elements, or of Al or Zn, gather into islands, atoms also pass straight between those and the solids, which can speed etching as well as growth, though a step's values are a lone adatom's. Other atoms first have to leave theirs.", "simulation": "Our own mean-field rate equations, with 15 sites a nm² and nothing fitted to measurements, ran from the clean face for up to 100 cycles. Residues can go on building up for thousands, so even a growth that isn't marked as still changing may later fall, or stop. By-products never return, one with a metal, Si or B but no C or H leaves no faster than its vapour pressure in that functional allows (where it isn't also a reactant, and the calculated solids and 100 Pa of O2 can make it up; RPBE's is often many powers of ten above the others', and can give false etching), and the face keeps its structure. In a cycle, residues stay on top and block the face, and a solid that their chemical potentials favour is only noted. The precursor was also run by itself, on the steps that all its cycles on this face share, and once more with its metal's carbides, nitrides, oxides and phosphides free to grow and one atomic layer of the film within reach. Any carbon of its own can also become graphite, with no barrier, in a third such run, and in no other. In those three its own O, and its N except on a nitride, are crowded as its other fragments are. No other solid has a surface of its own, so the model can miss the growth of an oxide that ends a real window. The cycles ended sooner only where they repeated exactly, or were very slow to integrate. Any others are marked as still changing if their deposit varied by over 5% plus 0.005 atoms a nm² in the last 30, unless they swing. A swing's mean can depend on the time steps. The metal and each calculated compound of the film's two elements can grow, with no barrier to nucleation or to mixing, though a bare metal atom reaches a compound only through its pure solid, and one atomic layer of the earlier film can react in each cycle, or in the whole of a reactant's run by itself. Many windows rest on that depth. Si or B that nothing takes up stays adsorbed, so its dose limits itself by assumption. Bare foreign adatoms that are under 1e-20 a site name no solid, unless the face also holds islands of them, or bare carbon chains. A gas whose solids weren't calculated is assumed to have another halide's vapour pressure: TiI3 takes TiBr3's and TiI4 takes TiBr4's. In rev-vdW-DF2 at 300 °C, 37 pairs of one metal's like chlorides, bromides and iodides, of which at least one was under 100 Pa, differed by a mean 0.8 powers of ten (6% of the free energy of vaporisation), and Mo's and Rh's fluorides by up to 4.", "crowding": "A fragment's binding weakens as in DFT's layers of it, or of one with the same two or more atoms other than H, and steeply beyond the densest, which a small cell can make too sharp for a large ligand. Any other, and NH3, is raised by the layer's spreading pressure times its van der Waals footprint, and if it's volatile by at most its binding. Any attraction in DFT's layers is left out, unless single atoms gather into islands. A gas with a calculated vapour pressure counts as volatile above 1e-4 Pa, a sharp switch that can itself start or stop the growth. Only this cycle's own layers lend their curves, so another cycle on this face may crowd the same fragment differently. A molecule that may lie on top of the layer takes almost no room, so one that evaporates slowly can pile up past a layer. A metal complex's saddle is raised as its reactants are, and any other by the mean of its two sides. There are no hydrogen bonds between unlike species, so NH3 and H2O are hindered too much. In 5678 of our rev-vdW-DF2 calculations of a fragment or a saddle in a layer of another, made after this rule was chosen, the mean rise was 0.52 eV, and 0.80 eV by this rule, whose mean error was 0.50 eV (77% of the rises' mean size). 40% of those layers were of O, CO, Cl or F, and 75% on pure metals. A full layer can jam, since a step's products need their whole size in it, which can give a false lack of growth. Growth can be very sensitive to those sizes: making one residue 7% smaller cut one cycle's a hundredfold, and giving fragments that differ only in H their own sizes, in place of one, moved some onsets by over 200 K, in several functionals alike. The model also assumes that H crowds only H, that bare metal atoms crowd only each other, that a co-reactant's own O, N, halogen, Si, B, Al or Zn species crowd only each other (but for O beside a halide or oxide precursor), and that all the rest crowd each other. In DFT's layers those groups do crowd each other. The assumption stands in for a real layer's defects and for reactions on top of it, so the groups' amounts can add up to more than a real face holds. One further run has a single group."}, "checks_against_measurements": ["This model missed our pass mark against published processes (70% of each outcome right, and temperatures within 50 K, better than guessing their median and 75% in order). So did an earlier version, whose cases guided its changes. It ran at its own doses, on flat faces, and is fitted to no case, but wasn't built blind to any. Growth counted, self-limited or not, at any temperature that the paper tried, unless one foreign solid stayed favoured. The figures are rev-vdW-DF2's. Its new cases are too few for a pass. Of 6 processes that grew the metal, it grew it in 3, but all of those are just old cases with one more dose. In 6 that grew an oxide or a nitride, it grew no metal, but nothing else either. For 7 precursors, its temperatures of decomposition were a mean 219 K from the published ones (42% of the absolute temperature; +162 K with its sign), or 120 K (23%; +40 K) if their carbon can become graphite, against 85 K for guessing their median. Many of the published ones are only upper bounds, and one is disputed. On the old cases, which are no test of the changes, it grew the metal in 19 of the 24 that did (RPBE in 4, and rev-vdW-DF2 in 2 if every adsorbate crowds every other), and wrongly in 3 of the 11 that didn't. It was off by 78 K (16%; +58 K) in 18 lowest reported temperatures of growth, against 47 K for guessing, and by 267 K (50%; +255 K) in 8 of decomposition, or 126 K (24%; +37 K) with graphite, against 86 K. Temperatures outside 50 to 650 °C count as those ends, and without graphite 9 of the 15 precursors didn't decompose below 650 °C. Most of the processes that grew the metal burn the ligands of Ru, Rh or Ir, and none confirms the model's growth from a chloride, or of a silicide or an aluminide.", "Against the tabulated enthalpies of 26 whole reactions of 12 precursors (halides, carbonyls and RuO₄), for each molecule of precursor, the mean absolute error was 1.57 eV (47% of the mean size) in rev-vdW-DF2, 1.59 (47%) in r²SCAN+rVV10, 1.94 (57%) in optB88-vdW and 1.76 (52%) in RPBE. Every one was too far uphill in every method, so the methods' spread doesn't show this error. VASP repeated three of them in all but RPBE, and was a further 0.05 to 0.36 eV uphill (2% to 13% of the error). In rev-vdW-DF2, 93 differences between them of over 0.3 eV (5.1 on average) were 15% off, and 95% had the right sign. So rev-vdW-DF2 missed our pass mark (0.5 eV and 15%). For 3 that burn two precursors' ligands, the mean absolute error was 5.53 eV (8.9% of the mean size) in rev-vdW-DF2, 4.46 (7.1%) in r²SCAN+rVV10, 5.67 (9.1%) in optB88-vdW and 4.88 (7.8%) in RPBE. So rev-vdW-DF2 missed our pass mark (the same).", "Against 15 barriers of small molecules on Ru, Rh, Ir and NiAl, derived from measurements (three are those of functionals that match molecular beams, one of them RPBE), the mean absolute error was 0.41 eV (46% of the mean size) in rev-vdW-DF2, 0.50 (55%) in r²SCAN+rVV10, 0.35 (39%) in optB88-vdW and 0.16 (18%) in RPBE. On average rev-vdW-DF2 put the 7 from the gas 0.56 eV (77%) too low, the 5 splittings on the surface 0.29 eV (31%) too low and the 3 recombinations 0.28 eV (22%) too high. In rev-vdW-DF2, 29 differences between them of over 0.2 eV (0.87 on average) were 58% off, and 86% had the right sign. So rev-vdW-DF2 missed our pass mark (0.2 eV and 25%, with differences under 50% off and 85% right in sign). RPBE met it. Trends between faces are barely tested. No measured case had a halogen, a precursor or a large ligand, or was on Mo or a silicide.", "Against 9 binding energies of H, O and small molecules on Ru, Rh and Ir, derived from measurements, the mean absolute error was 0.33 eV (29% of the mean size) in rev-vdW-DF2, 0.49 (43%) in r²SCAN+rVV10, 0.33 (29%) in optB88-vdW and 0.29 (25%) in RPBE. In rev-vdW-DF2, all of them were too strong. RPBE's error is mostly that of NH₃ and two alkanes, which it binds too weakly or not at all. In rev-vdW-DF2, 7 differences between them of over 0.2 eV (0.61 on average) were 25% off, and 100% had the right sign. So rev-vdW-DF2 missed our pass mark (0.2 eV and 25%, with differences under 50% off and 85% right in sign). Trends between faces are barely tested. No measured case had a halogen, a precursor or a large ligand, or was on Mo or a compound."], "this_network": {"fragments": 48, "steps": {"with a saddle": 54, "with no saddle on their lowest proposed path": 7, "with an estimated top": 4, "dropped, since a fragment of theirs falls apart by itself": 2, "left out for want of a value": 1}, "layers": 8, "left_out": ["SiCl* + H* → HCl* + Si*"]}, "how_steps_are_given": "Each functional's list is the reaction energy and the barrier (electronic, in eV), and log10 of the rate constant per second at 200, 300 and 400 °C. All are for the bare face, and count from reactants that lie apart, so crowding changes them. A rate is the constant times each reactant's coverage, and a landing's is for one site at its dose's pressure. The bonds and the prefactor are rev-vdW-DF2's, and the prefactor goes with the electronic barrier at 300 °C. The lists of fastest steps rank only scissions, chosen transfers and desorption, and not additions or most other reverse steps, which may be faster.", "cycle": {"simulation": "rev-vdW-DF2's at 400 °C", "outcome": "no growth of TiSi2", "route": "A closed route for one unit of film, which doesn't run at any useful rate. It's pieced together from the commonest steps in any of that simulation's cycles, with a preference for taking up a co-reactant and for ordinary by-products.", "net": {"reaction": "TiCl4(g) + 4 SiH2I2(g) → TiSi2(s) + 2 SiCl2(g) + 8 HI(g)", "electronic energy, and free energy at 200, 300 and 400 °C with each gas at 1 bar, in eV": {"rev-vdW-DF2": [7.66, 4.19, 3.56, 2.92], "r²SCAN+rVV10": [8.8, 5.33, 4.7, 4.06], "optB88-vdW": [8.33, 4.86, 4.23, 3.59], "RPBE": [7.84, 4.37, 3.74, 3.1]}, "agreement": "The functionals agree on the sign at 300 °C, where they differ by up to 1.14 eV, or 28% of its mean size.", "by_other_methods": {"about": "Enthalpy at 298 K, partly from measurement. The gases and the solid's free atoms are in each method, in Gaussians, with rev-vdW-DF2's vibrations. The atoms condense by their elements' measured enthalpies of sublimation (CRC Handbook, 2000), and a compound forms from its elements in rev-vdW-DF2. It has no spin–orbit coupling, whose lowering of a heavy atom would put deposition further downhill. No rate or simulation uses it. Against the tabulated enthalpies of 12 reductions of gaseous halides and oxides by H₂, the mean absolute error was 0.46 eV (20% of the mean size) in ωB97M-V, 0.55 (23%) in ωB97M(2) and 0.35 (15%) in CCSD(T). So ωB97M-V missed our pass mark (0.5 eV and 15%). On the 26 reactions by which the slabs' methods were checked, the mean absolute error was 0.72 eV (21% of the mean size) in ωB97M-V, 0.85 (25%) in ωB97M(2) and 0.32 (9.4%) in CCSD(T). On the 3 that burn ligands, the mean absolute error was 1.68 eV (2.7% of the mean size) in ωB97M-V, 1.68 (2.7%) in ωB97M(2) and 0.32 (2.1%) in CCSD(T) (on the 1 that gave a value). No scored case had Rh or Ir.", "enthalpy_at_25_°C_eV": {"CCSD(T)": 7.05, "ωB97M-V": 6.45, "ωB97M(2)": 7.2}}}, "doses": [{"dose": "TiCl4", "sum": "TiCl4(g) + 4 Si* → TiSi2(s) + 2 SiCl2(g)", "steps": [{"step": "TiCl4(g) → TiCl4*", "rev-vdW-DF2": [-0.77, 0.0, 3.8, 3.7, 3.7], "r²SCAN+rVV10": [-0.77, 0.0, 3.8, 3.7, 3.7], "optB88-vdW": [-0.79, 0.0, 3.8, 3.7, 3.7], "RPBE": [0.67, 0.67, -7.5, -6.0, -4.9]}, {"step": "TiCl4* → TiCl3* + Cl*", "rev-vdW-DF2": [-0.07, 0.25, 10.0, 10.5, 10.8], "r²SCAN+rVV10": [-0.07, 0.24, 10.2, 10.6, 10.9], "optB88-vdW": [-0.09, 0.21, 10.5, 10.9, 11.2], "RPBE": [-0.4, 0.0, 13.0, 13.1, 13.1], "bonds_at_the_saddle": "Ti–Cl 3.05 Å", "log10_prefactor": 12.7}, {"step": "TiCl3* → TiCl2* + Cl*", "rev-vdW-DF2": [0.05, 0.23, 9.7, 10.2, 10.5], "r²SCAN+rVV10": [0.05, 0.26, 9.4, 9.9, 10.2], "optB88-vdW": [0.16, 0.32, 8.8, 9.3, 9.8], "RPBE": [0.17, 0.42, 7.7, 8.5, 9.0], "bonds_at_the_saddle": "Ti–Cl 2.62 Å", "log10_prefactor": 12.2}, {"step": "TiCl2* → TiCl* + Cl*", "rev-vdW-DF2": [0.16, 0.42, 8.0, 8.8, 9.3], "r²SCAN+rVV10": [0.17, 0.49, 7.2, 8.1, 8.8], "optB88-vdW": [0.18, 0.43, 7.9, 8.7, 9.3], "RPBE": [0.03, 0.38, 8.4, 9.2, 9.6], "bonds_at_the_saddle": "Ti–Cl 3.36 Å", "log10_prefactor": 12.5}, {"step": "TiCl* → Ti* + Cl*", "rev-vdW-DF2": [1.13, -1.1, 1.2, 2.9], "r²SCAN+rVV10": [1.09, 1.26, -1.2, 1.2, 2.8], "optB88-vdW": [1.18, 1.29, -1.4, 1.0, 2.6], "RPBE": [1.23, 1.39, -2.5, 0.0, 1.9], "bonds_at_the_saddle": "Ti–Cl 3.52 Å", "log10_prefactor": 12.3}, {"step": "Cl* + Si* → SiCl*", "times": "2", "rev-vdW-DF2": [-0.04, 0.4, 8.7, 9.5, 10.0], "r²SCAN+rVV10": [0.01, 0.57, 6.9, 8.0, 8.7], "optB88-vdW": [0.01, 8.8, 9.5, 10.0], "RPBE": [-0.04, 0.47, 8.0, 8.9, 9.5], "bonds_at_the_saddle": "Si–Cl 2.59 Å", "log10_prefactor": 13.0}, {"step": "SiCl* + Cl* → SiCl2*", "times": "2", "rev-vdW-DF2": [-0.12, 0.37, 8.5, 9.2, 9.7], "r²SCAN+rVV10": [-0.17, 0.44, 7.8, 8.6, 9.2], "optB88-vdW": [-0.22, 0.32, 9.1, 9.7, 10.1], "RPBE": [-0.22, 0.53, 6.8, 7.8, 8.5], "bonds_at_the_saddle": "Cl–Si 2.44 Å", "log10_prefactor": 12.5}, {"step": "SiCl2* → SiCl2(g)", "times": "2", "rev-vdW-DF2": [1.96, 1.96, -3.2, 0.2, 2.6], "r²SCAN+rVV10": [2.21, 2.21, -6.0, -2.1, 0.7], "optB88-vdW": [1.91, 1.91, -2.7, 0.6, 2.9], "RPBE": [1.26, 1.26, 4.2, 6.3, 7.8], "log10_prefactor": 17.4}, {"step": "Ti* → Ti(s)", "reaction_energy_eV": {"rev-vdW-DF2": 0.23, "r²SCAN+rVV10": 0.38, "optB88-vdW": 0.22, "RPBE": 0.28}}, {"step": "1/2 Ti(s) + Si* → 1/2 TiSi2(s)", "times": "2", "reaction_energy_eV": {"rev-vdW-DF2": -1.08, "r²SCAN+rVV10": -1.14, "optB88-vdW": -1.0, "RPBE": -1.03}}]}, {"dose": "SiH2I2", "sum": "4 SiH2I2(g) → 8 HI(g) + 4 Si*", "steps": [{"step": "SiH2I2(g) → SiH2I2*", "times": "4", "rev-vdW-DF2": [-0.52, 0.0, 4.7, 4.6, 4.6], "r²SCAN+rVV10": [-0.5, 0.0, 4.7, 4.6, 4.5], "optB88-vdW": [-0.58, 0.0, 4.7, 4.6, 4.6], "RPBE": [0.34, 0.34, -3.3, -2.4, -1.8]}, {"step": "SiH2I2* → SiHI2* + H*", "times": "4", "note": "Its lowest proposed path had no saddle. Any further barrier is the height of a pose on that path over the lowest one.", "rev-vdW-DF2": [-0.89, 0.0, 13.0, 13.1, 13.1], "r²SCAN+rVV10": [-0.86, 0.0, 13.0, 13.1, 13.1], "optB88-vdW": [-0.79, 0.0, 12.9, 12.7, 12.6], "RPBE": [-0.71, 0.0, 12.4, 12.3, 12.3], "log10_prefactor": 13.1}, {"step": "SiHI2* → SiI2* + H*", "times": "4", "rev-vdW-DF2": [-0.09, 0.31, 9.8, 10.3, 10.7], "r²SCAN+rVV10": [-0.11, 0.32, 9.8, 10.3, 10.7], "optB88-vdW": [-0.06, 0.32, 9.7, 10.2, 10.6], "RPBE": [-0.03, 0.26, 10.4, 10.8, 11.1], "bonds_at_the_saddle": "Si–H 2.27 Å", "log10_prefactor": 13.1}, {"step": "SiI2* → SiI* + I*", "times": "4", "rev-vdW-DF2": [-0.15, 0.41, 8.3, 9.1, 9.6], "r²SCAN+rVV10": [-0.12, 0.46, 7.8, 8.7, 9.3], "optB88-vdW": [-0.05, 0.4, 8.5, 9.2, 9.7], "RPBE": [-0.08, 0.35, 9.0, 9.7, 10.1], "bonds_at_the_saddle": "Si–I 3.45 Å", "log10_prefactor": 12.7}, {"step": "SiI* → Si* + I*", "times": "4", "rev-vdW-DF2": [-0.17, 8.3, 9.0, 9.5], "r²SCAN+rVV10": [-0.22, 0.37, 8.4, 9.1, 9.6], "optB88-vdW": [-0.22, 0.37, 8.5, 9.2, 9.6], "RPBE": [-0.16, 0.4, 8.1, 8.9, 9.4], "bonds_at_the_saddle": "Si–I 2.59 Å", "log10_prefactor": 12.4}, {"step": "H* + I* → HI*", "times": "8", "rev-vdW-DF2": [1.28, 1.31, -0.8, 1.6, 3.3], "r²SCAN+rVV10": [1.35, 1.39, -1.6, 0.9, 2.7], "optB88-vdW": [1.29, 1.29, -0.6, 1.8, 3.4], "RPBE": [0.5, 2.9, 4.6], "bonds_at_the_saddle": "I–H 1.71 Å", "log10_prefactor": 13.1}, {"step": "HI* → HI(g)", "times": "8", "rev-vdW-DF2": [0.31, 0.31, 11.9, 12.3, 12.6], "r²SCAN+rVV10": [0.32, 0.32, 11.8, 12.3, 12.6], "optB88-vdW": [0.32, 0.32, 11.8, 12.3, 12.6], "RPBE": [-0.19, 0.0, 13.0, 13.1, 13.1], "log10_prefactor": 15.1}]}]}, "competing_reactions": {"fastest_steps_of_each_reactant_and_ligand": {"TiCl4*": [{"step": "TiCl4* → TiCl3* + Cl*", "values": "as above"}, {"step": "TiCl4* → TiCl4(g)", "rev-vdW-DF2": [0.77, 0.77, 8.8, 10.1, 10.9], "r²SCAN+rVV10": [0.77, 0.77, 8.9, 10.1, 11.0], "optB88-vdW": [0.79, 0.79, 8.6, 9.9, 10.8], "RPBE": [-0.67, 0.0, 13.0, 13.1, 13.1], "log10_prefactor": 16.9}, {"step": "TiCl4* + Si* → TiCl3* + SiCl*", "rev-vdW-DF2": [-0.11, 0.55, 6.7, 7.7, 8.4], "r²SCAN+rVV10": [-0.05, 0.55, 6.7, 7.7, 8.4], "optB88-vdW": [-0.08, 0.59, 6.3, 7.4, 8.1], "RPBE": [-0.43, 0.55, 6.7, 7.7, 8.4], "bonds_at_the_saddle": "Ti–Cl 2.46 Å, Cl–Si 2.43 Å", "log10_prefactor": 12.5}], "SiH2I2*": [{"step": "SiH2I2* → SiHI2* + H*", "values": "as above"}, {"step": "SiH2I2* → SiH2I2(g)", "rev-vdW-DF2": [0.52, 0.52, 11.8, 12.6, 13.1], "r²SCAN+rVV10": [0.5, 0.5, 12.0, 12.7, 13.1], "optB88-vdW": [0.58, 0.58, 11.2, 12.0, 12.6], "RPBE": [-0.34, 0.0, 13.0, 13.1, 13.1], "log10_prefactor": 17.1}, {"step": "SiH2I2* → SiH2I* + I*", "rev-vdW-DF2": [-0.97, 9.0, 9.6, 10.1], "r²SCAN+rVV10": [-0.92, 0.41, 8.4, 9.1, 9.7], "optB88-vdW": [-0.87, 0.41, 8.4, 9.2, 9.7], "RPBE": [-0.84, 0.25, 10.2, 10.6, 10.9], "bonds_at_the_saddle": "Si–I 2.80 Å", "log10_prefactor": 12.8}]}, "the_precursor_alone": {"about": "One dose and purge of the precursor on the clean face at 400 °C, in rev-vdW-DF2's simulation.", "gases_given_off_less_taken_up_per_nm2": {"TiCl3(g)": 2.5, "TiCl4(g)": -1.9, "SiCl2(g)": 0.0064}, "left_on_each_nm2": {"Si*": 5.5}, "one_of_its_routes": "1/3 TiSi2(s) + TiCl4(g) → 4/3 TiCl3(g) + 2/3 Si*", "steps": [{"step": "TiCl4(g) → TiCl4*", "values": "as above"}, {"step": "TiCl4* → TiCl3* + Cl*", "values": "as above"}, {"step": "TiCl3* → TiCl3(g)", "times": "4/3", "rev-vdW-DF2": [1.95, 1.95, -3.0, 0.4, 2.8], "r²SCAN+rVV10": [1.8, 1.8, -1.3, 1.8, 4.0], "optB88-vdW": [1.98, 1.98, -3.3, 0.2, 2.6], "RPBE": [0.89, 0.89, 8.3, 9.7, 10.7], "log10_prefactor": 17.6}, {"step": "1/2 TiSi2(s) → 1/2 Ti(s) + Si*", "times": "2/3", "reaction_energy_eV": {"rev-vdW-DF2": 1.08, "r²SCAN+rVV10": 1.14, "optB88-vdW": 1.0, "RPBE": 1.03}}, {"step": "Ti(s) → Ti*", "times": "1/3", "reaction_energy_eV": {"rev-vdW-DF2": -0.23, "r²SCAN+rVV10": -0.38, "optB88-vdW": -0.22, "RPBE": -0.28}}, {"step": "Ti* + Cl* → TiCl*", "times": "1/3", "rev-vdW-DF2": [-1.13, 11.3, 11.5, 11.7], "r²SCAN+rVV10": [-1.09, 0.17, 10.8, 11.2, 11.4], "optB88-vdW": [-1.18, 0.11, 11.5, 11.7, 11.8], "RPBE": [-1.23, 0.16, 11.0, 11.3, 11.5], "bonds_at_the_saddle": "Ti–Cl 3.52 Å", "log10_prefactor": 12.6}, {"step": "TiCl* + Cl* → TiCl2*", "times": "1/3", "rev-vdW-DF2": [-0.16, 0.26, 9.8, 10.3, 10.6], "r²SCAN+rVV10": [-0.17, 0.32, 9.1, 9.7, 10.1], "optB88-vdW": [-0.18, 0.24, 10.0, 10.4, 10.7], "RPBE": [-0.03, 0.34, 8.9, 9.5, 10.0], "bonds_at_the_saddle": "Ti–Cl 3.36 Å", "log10_prefactor": 12.6}, {"step": "TiCl2* + Cl* → TiCl3*", "times": "1/3", "rev-vdW-DF2": [-0.05, 0.18, 10.3, 10.6, 10.9], "r²SCAN+rVV10": [-0.05, 0.21, 10.0, 10.4, 10.7], "optB88-vdW": [-0.16, 0.17, 10.5, 10.8, 11.0], "RPBE": [-0.17, 0.25, 9.6, 10.0, 10.4], "bonds_at_the_saddle": "Ti–Cl 2.62 Å", "log10_prefactor": 12.3}]}, "by_thermodynamics": {"about": "Each reactant's most favourable overall reaction by itself or with the film, whatever its rate, among the calculated solids and this network's gases, by rev-vdW-DF2's free energy at 300 °C.", "TiCl4": "none", "SiH2I2": {"reaction": "1/2 TiSi2(s) + SiH2I2(g) → 2 Si(s) + 1/2 TiI4(g) + H2(g)", "electronic energy, and free energy at 200, 300 and 400 °C with each gas at 1 bar, in eV": {"rev-vdW-DF2": [-0.34, -0.53, -0.57, -0.6], "r²SCAN+rVV10": [-0.32, -0.51, -0.55, -0.59], "optB88-vdW": [-0.55, -0.74, -0.78, -0.82], "RPBE": [-0.18, -0.37, -0.41, -0.44]}, "agreement": "The functionals agree on the sign at 300 °C, where they differ by up to 0.37 eV, or 64% of its mean size."}}, "decomposition_in_the_gas": {"method": "Single points in Gaussian bases in our DFT code, on PBE0-D3(BJ) structures, for the single steps that a search with the learned potential OrbMol-v2 found likeliest. Saddles have transition-state theory's rates, and bonds that break without one a ceiling, from rejoining at every collision. The rates are for 10 Pa of the vapour in 100 Pa of N2, and are forward ones alone, so less is lost where the products rejoin. Surfaces, chains and routes of several steps aren't counted, and can be far faster. Against 5 measured rates of silanes' and aluminium alkyls' eliminations at high pressure, the rates were off by a mean factor of 18.1 in ωB97M-V, 19.8 in PBE0-D3(BJ) and 86.0 in r²SCAN-D4. As free-energy barriers, in ωB97M-V, 8 differences between them of over 0.2 eV (0.68 on average) were 29% off, and 100% had the right sign. So ωB97M-V missed our pass mark (tenfold, with differences under 50% off and 85% right in sign). No transition metal's rate was checked, nor the slowing at low pressure. These rates aren't in the simulation.", "TiCl4": {"fastest_at_400_°C": "TiCl4 → TiCl3 + Cl", "log10 of a ceiling on the calculated channels' forward rate per second at 200, 300 and 400 °C": {"ωB97M-V": [-22.1, -15.8, -11.4], "PBE0-D3(BJ)": [-23.9, -17.2, -12.6], "r²SCAN-D4": [-27.6, -20.2, -15.1], "ωB97M(2)": [-24.8, -17.9, -13.2], "CCSD(T)": [-24.4, -17.6, -13.0]}}, "SiH2I2": {"fastest_at_400_°C": "SiH2I2 → SiHI + HI", "log10 of the calculated channels' forward rate per second at 200, 300 and 400 °C": {"ωB97M-V": [-13.2, -8.7, -5.7], "PBE0-D3(BJ)": [-14.2, -9.5, -6.2], "r²SCAN-D4": [-14.1, -9.3, -6.1], "ωB97M(2)": [-13.8, -9.3, -6.1], "CCSD(T)": [-13.5, -9.0, -5.8]}}}}, "simulated_growth": {"about": "Simulated every 25 °C. Growth is the metal's atoms a nm² in the last cycle, and counts from 0.15. It's unlimited, as in chemical vapour deposition, if it's over 30 or if a dose of the precursor by itself still deposits over a quarter as much after 200 to 1,900 s of it, on the shared steps, which lack any traps or routes that this cycle's add. That deposit may then still be changing, by tenfold or more. What one reactant deposits otherwise is named at about that share, and etching is a net loss of the metal. Such rates assume an endless supply of gas. Self-limited growth needn't be saturated, since the cycle may clear the residues that stop a reactant by itself. A window is where growth is self-limited, the metal's share of the deposit is within 9 at.% of the film's, the precursor doesn't go on depositing with its residues, and no foreign solid is named. One is named only if it's favoured at the end of every dose (in unlimited growth, of the precursor's), among the elements and the incomplete set of compounds, nearly all binary, that were calculated. The face also has to hold over one atom a nm² of each of its foreign elements, even if only in whole ligands, so a solid may be favoured within a window too. Of several, the one that gains most for each of its atoms is named, though another may be more stable. All four functionals put every checked deposition from a halide, a carbonyl or RuO4 too far uphill, by about half of its enthalpy's mean size, so a lack of growth, or etching, may be false even where they agree.", "doubt": "Near or below the simulated amounts of Si*, DFT's layers rebuild the face or react, so their saturation is unsure, and a real face may go on reacting.", "rev-vdW-DF2": {"outcomes": {"50 to 400 °C": "no growth of TiSi2", "425 to 500 °C": "etching", "525 to 650 °C": "etching; a dose converts or removes nearly all of the main solid within reach, so the amounts may depend on that assumed depth"}, "°C": [100, 150, 200, 250, 300, 350, 400], "Ti in a cycle": [0, 0, 0, 0.0053, 0, -0.01, -0.12], "Si in a cycle": [0, 0, 0, 0.011, 0, -0.021, -0.24], "Ti from the precursor alone": [0, 0.0066, 0.015, 0, -0.015, "etches all within reach", "etches all within reach"], "at_400_°C_where_the_cycles_give_no_growth": {"left_on_each_nm2": {"Si*": 8.9}}}, "r²SCAN+rVV10": {"outcomes": {"50 to 350 °C": "no growth of TiSi2", "375 to 475 °C": "etching", "500 to 650 °C": "etching; a dose converts or removes nearly all of the main solid within reach, so the amounts may depend on that assumed depth"}, "°C": [100, 150, 200, 250, 300, 350, 400], "Ti in a cycle": [0, 0, 0, 0, -0.0054, -0.088, -0.46], "Si in a cycle": [0, 0, 0, 0, -0.011, -0.93], "Ti from the precursor alone": [0, 0, -0.023, "etches all within reach", "etches all within reach", "etches all within reach"], "at_350_°C_where_the_cycles_give_no_growth": {"left_on_each_nm2": {"Si*": 8.9, "Cl*": 0.098}}}, "optB88-vdW": {"outcomes": {"50 to 350 °C": "no growth of TiSi2", "375 to 450 °C": "etching", "475 to 650 °C": "etching; a dose converts or removes nearly all of the main solid within reach, so the amounts may depend on that assumed depth"}, "°C": [100, 150, 200, 250, 300, 350, 400], "Ti in a cycle": [0, 0, 0, 0, 0, -0.058, -0.38], "Si in a cycle": [0, 0, 0, 0, -0.0094, -0.12, -0.75], "Ti from the precursor alone": [0, 0, 0, 0, -0.024, "etches all within reach", "etches all within reach"], "at_350_°C_where_the_cycles_give_no_growth": {"left_on_each_nm2": {"Si*": 8.9}}}, "RPBE": {"outcomes": {"50 to 650 °C": "no growth of TiSi2"}, "°C": [100, 150, 200, 250, 300, 350, 400], "Ti in a cycle": [0, 0, 0, 0, 0, -0.0053, 0], "Si in a cycle": [0, 0, 0, -0.0066, 0.0058, 0.0084, 0.011], "Ti from the precursor alone": [0, 0, 0, 0, 0, 0, 0], "still_changing_in_the_last_cycle": "500 to 575 °C", "at_400_°C_where_the_cycles_give_no_growth": {"left_on_each_nm2": {"Si*": 8.8}}}, "rev-vdW-DF2, if every adsorbate crowds every other": {"50 to 650 °C": "no growth of TiSi2"}, "rev-vdW-DF2, if a metal atom can join or leave the film with one halogen, as at a kink": {"50 to 400 °C": "no growth of TiSi2", "425 to 500 °C": "etching", "525 to 650 °C": "etching; a dose converts or removes nearly all of the main solid within reach, so the amounts may depend on that assumed depth"}}, "one_simulated_cycle": {"about": "Cycle 4 of rev-vdW-DF2's simulation at 400 °C, on each nm². Only the largest amounts are given.", "doses": [{"dose": "TiCl4", "gases_given_off_less_taken_up": {"TiCl3(g)": 1.1, "TiCl4(g)": -1.0, "SiCl2(g)": 0.37}, "left_after_its_purge": {"Si*": 8.8}, "change_in_solids": {"TiSi2(s)": -0.22, "TiSi(s)": 0.089}}, {"dose": "SiH2I2", "gases_given_off_less_taken_up": {"SiH2I2(g)": -12, "H2(g)": 12, "SiI2(g)": 11, "I2(g)": 0.061, "TiI4(g)": 0.032, "I(g)": 0.02}, "left_after_its_purge": {"Si*": 8.9}, "change_in_solids": {"TiSi2(s)": 0.1, "TiSi(s)": -0.089}}]}, "simulated_window_up_to_400_°C": {"rev-vdW-DF2": "none", "r²SCAN+rVV10": "none", "optB88-vdW": "none", "RPBE": "none", "agreement": "No functional has one.", "rev-vdW-DF2, if every adsorbate crowds every other": "none", "rev-vdW-DF2, if the steps whose tops weren't found have no barrier": "none", "rev-vdW-DF2, if a metal atom can join or leave the film with one halogen, as at a kink": "none"}}